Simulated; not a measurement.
{"formula": "K6Si2O7", "space_group": "P2_1/c", "property": "point defect", "of": {"defect": "Si vacancy"}, "method": {"name": "HSE06 supercell at one k-point, with the atoms held where r²SCAN left them after a search in PBEsol, and corrected for its size", "program": "VASP 6.6.1, with our DFT code for the band gap and the permittivities, and pydefect 0.10.1 for the correction"}, "notes": ["Charges from +2 to −4 were calculated, in a supercell of 60 atoms whose images lie 10.9 Å apart. There, at one mean-value k-point, away from Γ, VASP relaxed 59 defect structures with PBEsol, and then, with r²SCAN, the best at each charge that the defect held. A relaxation stops, often at its first step in the second functional, once it is predicted to gain under 4 meV more in the first or 8 meV in the second, and that gain is counted. One that runs out of steps may have up to 50 meV left. The size correction (after Kumagai and Oba) uses a static permittivity of 6.3 to 7.8 by axis.", "Only the nearest neighbours are listed, so longer bonds may be left out.", "The remaining notes are on the crystal's structure and ground state.", "The gap in r²SCAN is typically 20 to 30% too narrow, by our tests."], "caution": "Some of these results are doubtful; see the notes after them.", "values": {"host_band_gap_eV": 5.25, "stable_charges": [2, 1, 0, -1, -2, -3, -4], "transition_levels": [{"charges": "+2/+1", "above_valence_band_eV": 0.35, "below_conduction_band_eV": 4.9}, {"charges": "+1/0", "above_valence_band_eV": 1.19, "below_conduction_band_eV": 4.06}, {"charges": "0/-1", "above_valence_band_eV": 3.32, "below_conduction_band_eV": 1.94}, {"charges": "-1/-2", "above_valence_band_eV": 3.34, "below_conduction_band_eV": 1.91}, {"charges": "-2/-3", "above_valence_band_eV": 4.59, "below_conduction_band_eV": 0.67}, {"charges": "-3/-4", "above_valence_band_eV": 4.77, "below_conduction_band_eV": 0.49}]}, "structure": {"cell": {"a": 6.436, "b": 8.87, "c": 10.855, "beta": 124.88}, "sites": [["K", "4e", 0.1028, 0.2179, 0.2224], ["K", "4e", 0.2931, 0.5262, 0.0454], ["K", "4e", 0.4708, 0.149, 0.0857], ["Si", "4e", 0.174, 0.636, 0.6263], ["O", "2a", 0, 0, 0], ["O", "4e", 0.0054, 0.2147, 0.4346], ["O", "4e", 0.2391, 0.5818, 0.7878], ["O", "4e", 0.4279, 0.6589, 0.6287]], "relaxed_in": "r²SCAN", "starting_structure": "a measured one from the Crystallography Open Database"}, "ground_state": {"method": "r²SCAN", "program": "our DFT code", "energy_above_hull_meV_per_atom": 0, "magnetic_order": "none"}, "notes_on_the_results": {"notes": ["VASP then ran HSE06 on seven of the defect's structures and on the perfect cell, with the atoms held. Those are the states that were stable in r²SCAN or might become so, and the hybrid hasn't tested any other charge. The valence-band top is the perfect cell's highest level, moved by r²SCAN's step from its k-point to the true top, and the gap of 5.3 eV is HSE06's by our DFT code.", "A hybrid can put a charge's structures and spins in another order than r²SCAN does, and tends to favour bonds between anions. So any other one that r²SCAN had relaxed was to be repeated too, if by r²SCAN's differences of energy it would come within 0.2 eV of being stable in HSE06, or within 0.8 eV where it has more such bonds than r²SCAN's choice. That added five runs, at a charge of +2, +1, 0, −1 and −2. For the charge of +2, a state with one more such bond lies 0.04 eV below the first one that HSE06 ran, and takes its place. r²SCAN had put it about as low as its own choice.", "As the Fermi level rises through the gap, the defect's charge goes from +2 to +1, then 0, then −1, then −2, then −3, then −4. (+2/+1) lies 0.35 eV above the valence-band top and 4.90 eV below the conduction-band bottom. (+1/0) lies 1.19 eV above the valence-band top and 4.06 eV below the conduction-band bottom. (0/−1) lies 3.32 eV above the valence-band top and 1.94 eV below the conduction-band bottom. (−1/−2) lies 3.34 eV above the valence-band top and 1.91 eV below the conduction-band bottom. (−2/−3) lies 4.59 eV above the valence-band top and 0.67 eV below the conduction-band bottom. (−3/−4) lies 4.77 eV above the valence-band top and 0.49 eV below the conduction-band bottom.", "Counting from the valence-band top, the study from r²SCAN's energies, in the same gap, has (+2/+1) at 0.04 eV; (+1/0) at 1.44 eV; (0/−1) at 3.01 eV; (−1/−2) at 3.39 eV; (−2/−3) at 4.31 eV; (−3/−4) at 4.81 eV.", "At a charge of −4, one K atom nearby moves 1.2 Å towards the site, and then has 3 O at 2.53 to 2.68 Å and 2 K at 3.00 Å, while 2 other K atoms move 0.8 to 0.9 Å towards the site. At a charge of −3, with one unpaired electron and 70% of the atoms' spin on one O, one K atom nearby moves 1.5 Å towards the site, and then has 4 O at 2.50 to 2.97 Å and 1 K at 2.86 Å, while one other K atom moves 0.8 Å towards the site. At a charge of −2, one K atom nearby moves 1.9 Å towards the site, and then has 5 O at 2.55 to 2.81 Å and 1 K at 2.97 Å, while 2 other K atoms move 1.2 Å, and two O have formed a bond of 1.51 Å. At a charge of −1, with one unpaired electron and 67% of the atoms' spin on one O, one O atom nearby moves 1.5 Å, and then has 1 O at 1.44 Å, while 2 other O atoms move 0.8 to 1.0 Å. At a charge of 0, one O atom nearby moves 1.7 Å, into the empty site, and then has 2 O at 1.46 Å. At a charge of +1, with one unpaired electron and 89% of the atoms' spin on four O, one O atom nearby moves 1.7 Å, into the empty site, and then has 2 O at 1.40 Å. At a charge of +2, one O atom nearby moves 1.6 Å, into the empty site, and then has 2 O at 1.40 to 1.51 Å, while 2 other O atoms move 0.8 to 1.3 Å, and 4 atoms have between them formed 3 O–O bonds of 1.40 to 1.51 Å.", "At a charge of +2, HSE06 leaves a force of 1.5 eV/Å, net of any in the perfect cell, on an atom, so that state might gain up to some tenths of an eV by relaxing.", "At a charge of 0 and −2 at least one starting structure didn't settle, or rearranged the whole cell, and is left out. At a charge of −2 or above, the vacancy's holes can bond the anions around it in many ways. So further starting structures brought those anions together, or moved one towards the empty site. The most promising new structures, if any, were also relaxed in r²SCAN, and count where it finds them clearly lower. A still lower one isn't ruled out.", "The charges −1 and −3 are stable by 0.09 eV at most, which is within this method's error, so they may not all be stable. In the study in r²SCAN, the last hole at a charge of +2 is bound hardly more deeply, if at all, than one that traps itself in the perfect crystal, which gains 0.83 eV with its self-interaction avoided. So it may belong or pass to the host, and that charge may not be stable. HSE06 often makes so wide a gap too narrow, by a few tenths of an eV or, in the widest, by over 2 eV, so levels may lie further from one edge or both than is given, and one just inside the true gap may be missed."], "on_the_method": {"known_error": "This sort of defect wasn't checked systematically, but donors' levels deeper than 0.1 eV were 0.3 eV from measured ones on average, and anion vacancies' 0.5 eV."}}, "run_times": {"this_property": ["Our DFT code, r²SCAN single point (30 atoms, 24 k-points): 13 s on 4 vCPUs (AMD EPYC).", "Our DFT code, HSE06 single point (30 atoms, 12 k-points): 91 s on 16 vCPUs (AMD EPYC).", "Our DFT code, r²SCAN single point with band energies (30 atoms, 40 k-points, bands at 4 k-points): 10 s on 16 vCPUs (AMD EPYC).", "Our DFT code, r²SCAN DFPT Γ-point phonons, permittivity and Born charges with their ground state (30 atoms, 24 k-points, further k-points of its own for the field's response): 84 s on 16 vCPUs (AMD EPYC).", "pydefect, finite-size charge corrections, 62 runs: 2 to 4 s each on 4 vCPUs, summing to 2.5 min.", "Its runs, timed or not, include those on the perfect crystal, and the semilocal search for the defect's structures."]}}